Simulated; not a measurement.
{"formula": "K3(CO3)F", "space_group": "R-3c", "property": "point defect", "of": {"defect": "F vacancy"}, "method": {"name": "DD-RSH-CAM supercell at one k-point, with the atoms held where r²SCAN left them after a search in PBEsol, and corrected for its size", "program": "VASP 6.6.1, with our DFT code for the band gap and the permittivities, and pydefect 0.10.1 for the correction", "known_error": "Seven anion vacancies' levels were 0.2 eV from measured ones on average."}, "notes": ["Charges from +1 to −1 were calculated, in a supercell of 64 atoms whose images lie 10.1 Å apart. There, at one mean-value k-point, away from Γ, VASP relaxed six defect structures with PBEsol, and then, with r²SCAN, the best at each charge that the defect held. A relaxation stops, often at its first step in the second functional, once it is predicted to gain under 4 meV more in the first or 8 meV in the second, and that gain is counted. One that runs out of steps may have up to 50 meV left. The size correction (after Kumagai and Oba) uses a static permittivity of 6.0 to 6.6 by axis.", "The remaining notes are on the crystal's structure and ground state.", "The gap in r²SCAN is typically 20 to 30% too narrow, by our tests."], "caution": "Some of these results are doubtful; see the notes after them.", "values": {"host_band_gap_eV": 9.25, "stable_charges": [1, 0, -1], "transition_levels": [{"charges": "+1/0", "above_valence_band_eV": 6.06, "below_conduction_band_eV": 3.19}, {"charges": "0/-1", "above_valence_band_eV": 8.41, "below_conduction_band_eV": 0.84}]}, "structure": {"cell": {"a": 7.421, "c": 16.106}, "sites": [["K", "18e", 0.4305, 0, 0.25], ["C", "6a", 0, 0, 0.25], ["O", "18e", 0.8254, 0, 0.25], ["F", "6b", 0, 0, 0]], "relaxed_in": "r²SCAN", "starting_structure": "a measured one from the Crystallography Open Database"}, "ground_state": {"method": "r²SCAN", "program": "our DFT code", "energy_above_hull_meV_per_atom": 3, "magnetic_order": "none"}, "notes_on_the_results": {"notes": ["VASP then ran DD-RSH-CAM on three of the defect's structures and on the perfect cell, with the atoms held. Those are the states that were stable in r²SCAN or might become so, and the hybrid hasn't tested any other charge. The valence-band top is the perfect cell's highest level, moved by r²SCAN's step from its k-point to the true top, and the gap of 9.2 eV is DD-RSH-CAM's by our DFT code. DD-RSH-CAM's share of exact exchange falls from 100% at short range to 45% at long range, which is the inverse of the crystal's electronic permittivity, and is half way between at 0.3 Å.", "As the Fermi level rises through the gap, the defect's charge goes from +1 to 0, then −1. (+1/0) lies 6.06 eV above the valence-band top and 3.19 eV below the conduction-band bottom. (0/−1) lies 8.41 eV above the valence-band top and 0.84 eV below the conduction-band bottom.", "Counting from the valence-band top, the study from r²SCAN's energies, in HSE06's gap of 5.9 eV, has (+1/0) at 3.83 eV; (0/−1) at 5.77 eV. That puts (+1/0) 2.04 eV and (0/−1) 0.10 eV below HSE06's conduction-band bottom.", "At a charge of +1, its 6 nearest K (at first 2.58 Å away) move about 0.05 Å outwards. At a charge of 0, with one unpaired electron and 95% of the atoms' spin on six K, its 6 nearest K (at first 2.58 Å away) move about 0.05 Å outwards. At a charge of −1, its 6 nearest K (at first 2.58 Å away) move about 0.05 Å outwards.", "In the study in r²SCAN, the last electron at a charge of −1 is bound hardly more deeply, if at all, than one that traps itself in the perfect crystal, which gains 1.15 eV with its self-interaction avoided. So it may belong or pass to the host, and that charge may not be stable. In our tests on nine oxides of Zn, Cd or main-group metals, DD-RSH-CAM's gap was always wider than the measured one, by 0.7 eV on average. So this gap may be too wide, and levels may lie nearer one edge or both than is given."]}, "run_times": {"this_property": ["Our DFT code, r²SCAN DFPT permittivity and Born charges with their ground state (16 atoms, 50 k-points, further k-points of its own for the field's response): 10 s on 16 vCPUs (AMD EPYC).", "Our DFT code, RPA@r²SCAN dielectric matrix at one q-point with its ground state (16 atoms, 4 k-points, 1,068 empty bands, 150 eV screening cutoff): 17 s on 16 vCPUs (AMD EPYC).", "Our DFT code, DD-RSH-CAM single point (16 atoms, 3×3×3 k-mesh): 36 s on 16 vCPUs (Intel Xeon).", "Our DFT code, r²SCAN single point (16 atoms, 50 k-points): 9 s on 4 vCPUs (AMD EPYC).", "Our DFT code, HSE06 single point (16 atoms, 3×3×3 k-mesh): 16 s on 16 vCPUs (AMD EPYC).", "Our DFT code, r²SCAN single point with band energies (16 atoms, 80 k-points, bands at 4 k-points): 12 s on 4 vCPUs (AMD EPYC).", "Our DFT code, r²SCAN DFPT Γ-point phonons, permittivity and Born charges with their ground state (16 atoms, 50 k-points, further k-points of its own for the field's response): 29 s on 16 vCPUs (AMD EPYC).", "pydefect, finite-size charge corrections, 7 runs: 2 s each on 4 vCPUs (Intel Xeon), summing to 14 s.", "Its runs, timed or not, include those on the perfect crystal, and the semilocal search for the defect's structures."]}}